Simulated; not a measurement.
{"formula": "Sc2PdIn", "space_group": "P4/mmm", "property": "electric field gradients and quadrupole couplings", "method": {"name": "r²SCAN", "program": "our DFT code", "known_error": "In our tests on 74 crystals, 83 quadrupole couplings of various elements lay typically 10% from the measured ones, and within 25% four times in five, though small ones can be far off."}, "notes": ["The gradients are for atoms at rest. Vzz is the tensor's principal value of largest size. A coupling is the size of eQVzz/h, for the isotope's tabulated quadrupole moment Q (Stone, IAEA, INDC(NDS)-0833, 2021).", "Spin–orbit coupling is left out, which can move the gradients at and beside In. In our tests it moved some heavy elements' by next to nothing, and Bi's in Bi₂Se₃ by over half.", "The gradient at Pd is what is left of large parts that cancel. In our repeats of gradients over 0.3 × 10²¹ V/m² that passed our other checks, our DFT code's and VASP's sizes differed by over a quarter at 3 of 36 sites of Pd and 12 of 55 of Pt."], "caution": "Some of these results are doubtful; see the notes after them.", "values": {"sites": {"Sc": {"Vzz_1e21_V_per_m2": 0.5, "asymmetry": 0.0, "isotope": "45Sc", "quadrupole_coupling_size_MHz": 2.67, "highest_NQR_line_MHz": 0.572}, "Pd": {"Vzz_1e21_V_per_m2": 1.72, "asymmetry": 0.0, "isotope": "105Pd", "quadrupole_coupling_size_MHz": 27.5, "highest_NQR_line_MHz": 8.26}, "In": {"Vzz_1e21_V_per_m2": -7.77, "asymmetry": 0.0, "Vzz_axis": "along c", "isotope": "115In", "quadrupole_coupling_size_MHz": 145, "highest_NQR_line_MHz": 24.2}}}, "structure": {"cell": {"a": 3.337, "c": 7.254}, "sites": [["Sc", "2g", 0, 0, 0.2205], ["Pd", "1c", 0.5, 0.5, 0], ["In", "1d", 0.5, 0.5, 0.5]], "relaxed_in": "r²SCAN", "starting_structure": "a calculated one from the Alexandria database"}, "ground_state": {"method": "r²SCAN", "program": "our DFT code", "energy_above_hull_meV_per_atom": 29, "magnetic_order": "none"}, "notes_on_the_results": {"notes": ["By Löwdin's projections, In's p orbital along the axis of Vzz holds 1.04 electrons, and the two across it 0.81 each on average. These counts move charge from anions to cations, so they compare only between sites with like neighbours, and to about 0.03 electron. In our tests such counts followed large changes of a gradient, but not always those of about 10%.", "At Sc and Pd, a coarser mesh of k-points may change the gradient by up to a quarter, or by 0.04 × 10²¹ V/m² where it is small."]}, "run_times": {"this_property": ["Our DFT code, r²SCAN single point with electric field gradients (4 atoms, 12,500 k-points): 16 s on 16 vCPUs (AMD EPYC).", "Our DFT code, r²SCAN single point with electric field gradients (4 atoms, 4,624 k-points): 24 s on 4 vCPUs (AMD EPYC).", "Our DFT code, r²SCAN single point (4 atoms, 2,700 k-points): 16 s on 4 vCPUs (AMD EPYC).", "Together these used 6.9 vCPU-minutes."]}}